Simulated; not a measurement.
{"formula": "Ni4Pd", "space_group": "Immm", "property": "magnetic ground state among collinear orders", "method": {"name": "r²SCAN", "program": "dft", "known_error": "On metals of V to Ni other than oxides and halides in our tests, it told rightly whether a magnet has a net moment or is an antiferromagnet in 82 of 96, made strong magnets' net moments 14% too large on average, and gave moments to 13 of 22 that have no magnetic order. Its competing phases and elements may have used one too. Put on one zero, their energies agreed within 0.13 meV per atom in nine of ten, but about one magnetic run in fifty ended in another state."}, "notes": ["The moments are spins alone, and a site's is that within a sphere whose radius is about 0.4 of its atom's shortest bond.", "A label such as Ni1 counts that element's sites, in the structure's order.", "Moments that are too large can reverse the polarisation's sign, as they do in iron.", "In our tests r²SCAN made most magnetic metals' net moments too large, a few by over half. A weak moment can be several times too large, and even a large one may not be real."], "caution": "Some of these results are doubtful; see the notes after them.", "structure": {"cell": {"a": 2.568, "b": 3.489, "c": 12.851}, "sites": [["Ni", "4i", 0, 0, 0.2026], ["Ni", "4i", 0, 0, 0.3904], ["Pd", "2a", 0, 0, 0]], "relaxed_in": "r²SCAN", "starting_structure": "a calculated one from the Alexandria database"}, "values": {"magnetic_order": "ferromagnetic", "kind_of_order_is_decided_in_this_method": true, "net_moment_μB_per_formula_unit": 3.39, "magnetisation_T": 0.69, "site_moments_μB": {"Ni1": 0.87, "Ni2": 0.86, "Pd": 0.27}, "spin_polarisation_at_fermi_level_percent": -77, "list_of_orders": [{"order": "parallel spins", "energy_meV_per_magnetic_atom": 0}, {"order": "spins opposed in none of the Ni1–Ni2 pairs at 2.41 Å, none at 2.47 Å, all of the Ni2–Ni2 pairs at 2.82 Å and all of the Ni1–Ni1 pairs at 5.21 Å", "energy_meV_per_magnetic_atom": 26}, {"order": "spins opposed in all of the Ni1–Ni2 pairs at 2.41 Å, none at 2.47 Å, none of the Ni2–Ni2 pairs at 2.82 Å and none of the Ni1–Ni1 pairs at 5.21 Å", "energy_meV_per_magnetic_atom": 68}]}, "ground_state": {"method": "r²SCAN", "program": "dft", "energy_above_hull_meV_per_atom": 42}, "notes_on_the_results": {"notes": ["By their coarse meshes of k-points, the list's energies can be several meV off.", "The polarisation is averaged over about 0.1 eV, and is negative since it favours the minority spin.", "This is the lowest state found from 22 collinear starts. The list's distances and energies, per Ni, are from rougher runs with fewer k-points, on the structure relaxed from parallel spins. With the two compared states relaxed and with the full k-points, the best other state lies 26 meV per Ni higher. The list leaves out further states, from +82 up."]}}